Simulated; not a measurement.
{"formula": "YCu11Zn", "space_group": "C2/m", "property": "orbital make-up of the electronic states", "method": {"name": "r²SCAN, with Löwdin's projections of the states", "program": "our DFT code", "known_error": "In our tests on 61 crystals, our DFT code and VASP agreed within 0.05 eV on a centre and 1 point on a share nine times in ten, but another choice of orbitals often changes a share by 10 to 60% of itself, and typically moves a centre by 0.1 eV, or by 0.3 for an early metal's d and 0.7 for a metal's p."}, "notes": ["Our DFT code projects the states on free atoms' orbitals, made orthogonal by Löwdin's method, and our own script averages over energy, so counts and shares are approximate.", "A shell's centre is the mean energy of the middle 80% of its filled states, over all its element's atoms, and its marks are the means around their 10% and 90% points. Its count includes its share of the bonds, so a formally empty shell has one too.", "In our tests against measurement (in arXiv:1505.05245 and arXiv:2007.11150), r²SCAN put the d states of Zn and Cd 1.6 to 3.2 eV too high.", "Energies are from the Fermi level, and states are counted down to −12 eV, or −17 for Y 4d and Zn 3d. A shell may have gaps between its marks, so its centre is a mean and needn't be a level. Weight in a distant band can pull a mark far out, and the centre too.", "Densities of states are of both spins, and are converged to about 5%, except beside narrow peaks and in dips. Those at the Fermi level are averaged over about 0.1 eV, so beside a steep edge they take in its tail.", "The d shell of Y is wide enough to take in part of the neighbours' states, so its weight in the filled states and at the Fermi level can be too high."], "caution": "Some of these results are doubtful; see the notes after them.", "values": {"filled_shells": {"Y 4d": {"electrons_per_atom": 2.3, "centre_eV": -2.9, "lower_mark_eV": -6.0, "upper_mark_eV": -0.3}, "Cu 3d": {"electrons_per_atom": 9.8, "centre_eV": -3.13, "lower_mark_eV": -4.5, "upper_mark_eV": -2.0}, "Zn 3d": {"electrons_per_atom": 10.0, "centre_eV": -7.72, "lower_mark_eV": -7.9, "upper_mark_eV": -7.0}}, "states_at_the_fermi_level_per_eV_per_atom": 0.32, "mean_states_per_eV_per_atom_in_ranges_from_the_fermi_level": {"−1.5 to 0 eV": 0.36, "−0.3 to 0 eV": 0.34, "0 to 0.3 eV": 0.35, "0 to 1.5 eV": 0.39}, "shares_at_the_fermi_level_percent": {"Cu 3d": 24, "Y 4d": 18, "the rest": 58}, "states_at_the_fermi_level_per_eV_per_atom_of_its_element": {"Y 4d": 0.75, "Cu 3d": 0.093, "Zn 3d": 0.01}}, "structure": {"cell": {"a": 4.79, "b": 11.848, "c": 6.428, "beta": 111.43}, "sites": [["Y", "2a", 0, 0, 0], ["Cu", "2c", 0, 0, 0.5], ["Cu", "4e", 0.25, 0.25, 0], ["Cu", "8j", 0.1108, 0.3879, 0.2223], ["Cu", "8j", 0.1691, 0.1794, 0.3534], ["Zn", "2d", 0, 0.5, 0.5]], "relaxed_in": "r²SCAN", "starting_structure": "a calculated one from the Alexandria database"}, "ground_state": {"method": "r²SCAN", "program": "our DFT code", "energy_above_hull_meV_per_atom": 18, "magnetic_order": "none"}, "notes_on_the_results": {"notes": ["Within 1.5 eV of the Fermi level the density of states, per eV and atom and averaged over about 0.1 eV, is highest (0.43) at +0.80 eV. Within 1.5 eV of the Fermi level it is lowest (0.32) at the upper end of that range.", "The rest of the states lies in shells that aren't named, such as most elements' outer s, or in no orbital, as between the atoms. At the Fermi level it is so large that the named shells are a poor description. Most metals' empty p shells aren't projected on, so their neighbours' counts and shares take in part of that weight."]}, "run_times": {"this_property": ["Our DFT code, r²SCAN single point with density of states (13 atoms, 486 k-points, 2,816-point k-mesh for the density of states): 90 s on 16 vCPUs (AMD EPYC)."]}}